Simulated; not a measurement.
{"formula": "LuNpO3", "space_group": "Pnma", "property": "electric field gradients and quadrupole couplings", "method": {"name": "r²SCAN+U (U = 1 eV on Np)", "program": "dft", "known_error": "In our tests on 74 crystals, none a known magnet or with a U, 83 quadrupole couplings lay typically 10% from the measured ones, but small ones can be far off, and in four salts with nearly degenerate d orbitals Fe's Mössbauer splittings were mostly 1.6 to 3 times too large."}, "notes": ["The gradients are for atoms at rest. Vzz is the tensor's principal value of largest size. A coupling is the size of eQVzz/h, for the isotope's tabulated quadrupole moment Q (Stone, IAEA, INDC(NDS)-0833, 2021). A site's number counts its element's sites in the structure's order.", "Spin–orbit coupling is left out, which can move the gradients at and beside Lu and Np. In our tests it moved some heavy elements' by next to nothing, and Bi's in Bi₂Se₃ by over half.", "The gradients are those of the magnetic state, whose order, uneven filling of the orbitals or slight distortion can give a site a gradient or an asymmetry that the structure's symmetry forbids. Where it makes a site's atoms differ, the largest is given. An NQR line leaves out the hyperfine field of that order, which would split it.", "The remaining notes are on the crystal's structure and ground state.", "The ground state's moments on neptunium are the spins alone, without the orbital moments that spin–orbit coupling brings. The real moments on neptunium, and their order, may be quite different, or they may vanish.", "With spin–orbit coupling a gap in r²SCAN+U is usually too narrow, so it needn't be nearer the real one than the gap without.", "r²SCAN+U can choose the wrong magnetic order, or give one to a crystal that really has none."], "caution": "Some of these results are doubtful; see the notes after them.", "structure": {"cell": {"a": 6.027, "b": 8.266, "c": 5.741}, "sites": [["Lu", "4a", 0, 0, 0], ["Np", "4c", 0.0538, 0.25, 0.488], ["O", "4c", 0.4471, 0.25, 0.6261], ["O", "8d", 0.1877, 0.5623, 0.6836]], "relaxed_in": "r²SCAN+U (U = 1 eV on Np)", "starting_structure": "a calculated one from the Open Quantum Materials Database"}, "values": {"sites": {"Lu": {"Vzz_1e21_V_per_m2": 5.54, "asymmetry": 0.13, "isotope": "175Lu", "quadrupole_coupling_size_MHz": 467, "highest_NQR_line_MHz": 100.0}, "Np": {"Vzz_1e21_V_per_m2": null}, "O1": {"Vzz_1e21_V_per_m2": 1.02, "asymmetry": 0.85, "Vzz_axis": "at 85° to its shortest bond (to Lu)", "isotope": "17O", "quadrupole_coupling_size_MHz": 0.633, "highest_NQR_line_MHz": 0.172}, "O2": {"Vzz_1e21_V_per_m2": 2.6, "asymmetry": 0.2, "Vzz_axis": "at 86° to its shortest bond (to Lu)", "isotope": "17O", "quadrupole_coupling_size_MHz": 1.61, "highest_NQR_line_MHz": 0.48}}}, "ground_state": {"method": "r²SCAN+U", "program": "dft", "energy_above_hull_meV_per_atom": 13, "magnetic_order": "antiferromagnetic"}, "notes_on_the_results": {"notes": ["In 10²¹ V/m², Vzz comes out as −35.2 (asymmetry 0.04) at Np. That isn't given as a value, since the f shell may be partly filled, and this calculation can't be relied on for which of its orbitals are filled.", "By Löwdin's projections, O1's p orbital along the axis of Vzz holds 1.62 electrons, and the two across it 1.67 each on average; O2's p orbital along the axis of Vzz holds 1.62 electrons, and the two across it 1.67 each on average. These counts move charge from anions to cations, so they compare only between sites with like neighbours, and to about 0.03 electron. In our tests an imbalance of under 0.2 electron followed the gradient poorly.", "Where the asymmetry is near 1, Vzz's sign and axis say little.", "The remaining notes are on the crystal's structure and ground state.", "The electrons with a U may settle in several states, and this is the lowest that a search found in this cell."]}, "run_times": {"this_property": ["r²SCAN+U single point with electric field gradients (20 atoms, 144 k-points, spin-polarised): 2.7 min on 16 vCPUs (Intel Xeon).", "r²SCAN+U single point (20 atoms, 144 k-points, spin-polarised): 2.9 min on 16 vCPUs (Intel Xeon).", "Together these used 89 vCPU-minutes."]}}